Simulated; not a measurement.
{"property": "hyperfine couplings of a paramagnetic defect, as ESR and ENDOR would see them", "host": "Hf₀.₅Zr₀.₅O₂ in hafnia's polar orthorhombic form, with Hf and Zr in alternate (001) planes", "formula": "HfZrO4", "defect": "Cr on a site of Hf", "symbol": "Cr_Hf", "charge": -1, "spin_S": "3/2", "method": "Every coupling is calculated by DFT, and not measured, in the plane-wave PAW program VASP 6.6.1 (a patched build), with the tensors as in Szász, Hornos, Marsman and Gali (Phys. Rev. B 88, 075202). Each is under its method's name: the screened hybrid HSE06; DD-PBE0, an unscreened hybrid with a share of 1/ε∞ = 0.205 of exact exchange (with ε∞ from r²SCAN in our DFT code); the meta-GGA r²SCAN; or the GGA PBEsol. With less exact exchange a trapped carrier tends to spread further. The cell has 144 sites, on r²SCAN's lattice from our DFT code, with the Γ point alone, a cutoff of 400 eV and the PAW files Cr_pv, Hf_sv, O and Zr_sv_GW. The starting structure and the spin came from an earlier search over sites, shapes and spins, in r²SCAN and HSE06 in our DFT code. HSE06 relaxed it at that spin, aiming at forces under 0.05 eV/Å. Each method was then made self-consistent at that one structure and spin, from HSE06's orbitals. The contact term includes VASP's perturbative term for the core's polarisation at Cr and O, which VASP finds with a GGA's potential in every method. It leaves out the frozen core's polarisation at Hf and Zr. No quadrupole coupling is given for Hf, as the field gradient there depends too much on the PAW file or on spin–orbit coupling. No zero-field splitting is given, since this method can't give one for spins on heavier atoms or on separate anions. The calculation is scalar-relativistic, with no spin–orbit coupling, and so has no g shift and no orbital term. It has no vibrations either. Nuclear spins, moments and abundances are from EasySpin's table, after Stone (IAEA INDC(NDS)-0658 and 0650).", "lab_check": "For transition-metal guests' own nuclei, the method missed its check against 28 measured couplings: HSE06's median error in a coupling's size was 39%, with 8 within 30%. DD-PBE0's was 39%, r²SCAN's 51% and PBEsol's 48%. Even the 16 d³ and d⁵ ions of V to Fe, which have little orbital moment, were all too small in size in HSE06, by 30 to 57%. The 5 d⁷ and d⁸ ions of Co, Ni and Cu, whose orbital term is left out, were all too large, by 15 to 216%. For nuclei other than transition-metal guests' own, the method passed its check against 73 measured couplings of 45 centres: HSE06's median error in a coupling's size was 7%, with 65 within 30%. DD-PBE0's was 7%, r²SCAN's 10% and PBEsol's 19%. HSE06's median error in 16 measured quadrupole couplings' sizes was 8%, and 58 of 71 centres had the point group of their source's model. Signs weren't checked, and many of the measured values were read from abstracts or from others' tables. Another 8 measured centres have no finished calculation.", "known_error": "In tests in HSE06 on a few centres, the largest coupling of the atom with the most spin changed by up to 7% in a cell twice as large (5 centres, in SiC, AlN, Si₃N₄ and HfO₂), by up to 3% with a higher cutoff and finer grids (9 centres), and by under 1% when relaxed further (10). In the first two of those tests, weaker couplings changed by up to 11% and 6%. All of those were at the Γ point. For five more centres in smaller cells of InGaZnO₄, In₂O₃ and ZnO, three of them at a mean-value point, the higher cutoff and finer grids changed none by over 4%. In narrower gaps the spin reaches further, and the errors are larger: for Se⁺ in Si, in PBEsol, 512 sites on a mesh changed the nearest Si's coupling by about 20%, and a weaker one by over a factor of two. Each PAW file was tested on a few small radicals or free ions, against all-electron X2C in PySCF in the same functional, with the coupling's operator by our own code. Each isotope below has VASP's error in a for the worst test with s-like spin, and for the worst with pure p or d spin, whose a comes from polarisation alone, where there was such a test. Those errors are percentages of the all-electron HSE06 value, and a positive one lies on the side away from zero. With p or d spin, much of r²SCAN's and PBEsol's difference from HSE06 in a is this error in the core's treatment, so b and the atoms' spins compare the functionals more fairly. The field gradients weren't tested in that way. Quadrupole couplings of B, Zn, Ga, Ge and In may be somewhat off. Searching 47 defects again, with three times the random moves, found a state that was over 0.1 eV lower at 5 of their 154 stable charges (3%), all in oxides.", "definitions": "Couplings are for H = S·A·I, with the state's whole spin S, and include the sign of the isotope's magnetic moment. The isotropic part a is the contact term. The axial part b is half of the dipolar principal value of largest size, so an axial tensor has a + 2b along its axis and a − b across it. At g = 2, 28.0 MHz splits a line by 1 mT. Vzz is the electric field gradient's principal value of largest size, and η is |Vxx − Vyy|/|Vzz|. In the methods other than HSE06, b and Vzz are from the principal values whose axes lie nearest to HSE06's. An atom's spin is the net spin, in electrons, of all the space that is nearer to it than to any other atom, so a vacancy's is shared among its neighbours. The parts by angular momentum are those within its PAW sphere, which misses much of a diffuse orbital and can take in some of a neighbour's. Places are in Å from the defect's middle. They and the axes are in the Cartesian frame of the primitive cell below. A small v is a vacancy.", "notes": ["Spin lies in the d shell of Cr. Except in high-spin d⁵ and octahedral d³, the missing orbital term can change its couplings by up to a factor of three, or even their sign.", "A small a of Zr is rough, and wasn't used in finding the point group. The couplings were calculated with VASP's fine grid doubled. "], "structure_in_HSE06": {"in_words": "One Cr lies on a 7-fold site of Hf, with 6 O at 1.94 to 2.21 Å.", "atoms_as_element_x_y_z_spin": ["Cr 0.00 0.00 0.00 2.89", "O 0.34 -0.94 1.66 0.02", "O 1.54 -0.93 -0.88 0.01", "O 1.08 1.38 1.06 0.00", "O -1.07 -1.51 -0.88 0.01", "O -1.53 1.05 0.99 0.01", "O 0.84 1.45 -1.45 0.01", "O -1.93 1.25 -1.58 0.01"]}, "spin_on_all_atoms_by_element": {"HSE06": {"Cr": 2.89, "Hf": 0.01, "O": 0.08, "Zr": 0.02}, "DD-PBE0": {"Cr": 2.88, "Hf": 0.01, "O": 0.09, "Zr": 0.02}, "r²SCAN": {"Cr": 2.85, "Hf": 0.01, "O": 0.11, "Zr": 0.03}, "PBEsol": {"Cr": 2.81, "Hf": 0.02, "O": 0.13, "Zr": 0.04}}, "isotopes": {"⁵³Cr": {"I": "3/2", "γ/2π_MHz/T": -2.411, "Q_barn": -0.15, "natural_abundance_percent": 9.501, "tests_on_radicals": {"with pure d spin": {"all_electron_a_in_HSE06_MHz": 62.9, "VASP's_error_percent": {"HSE06": 1, "r²SCAN": 27, "PBEsol": 7}}}}, "¹⁷O": {"I": "5/2", "γ/2π_MHz/T": -5.774, "Q_barn": -0.0256, "natural_abundance_percent": 0.038, "tests_on_radicals": {"with s-like spin": {"all_electron_a_in_HSE06_MHz": -275, "VASP's_error_percent": {"HSE06": 3, "r²SCAN": 15, "PBEsol": 6}}, "with pure p spin": {"all_electron_a_in_HSE06_MHz": -58.8, "VASP's_error_percent": {"HSE06": 5, "r²SCAN": 69, "PBEsol": 19}}, "VASP's_error_in_b_in_HSE06_percent": 2}}, "⁹¹Zr": {"I": "5/2", "γ/2π_MHz/T": -3.975, "Q_barn": -0.176, "natural_abundance_percent": 11.22, "tests_on_radicals": {"with pure d spin": {"all_electron_a_in_HSE06_MHz": 241, "VASP's_error_percent": {"HSE06": 16, "r²SCAN": 58}}, "with s-like spin": {"all_electron_a_in_HSE06_MHz": -255, "VASP's_error_percent": {"HSE06": -12, "r²SCAN": -9, "PBEsol": -10}}, "VASP's_error_in_b_in_HSE06_percent": 0}}, "¹⁷⁷Hf": {"I": "7/2", "γ/2π_MHz/T": 1.728, "Q_barn": 3.37, "natural_abundance_percent": 18.6, "tests_on_radicals": {"with pure d spin": "none", "with s-like spin": {"all_electron_a_in_HSE06_MHz": 511, "VASP's_error_percent": {"HSE06": 10, "r²SCAN": 10, "PBEsol": 12}}, "VASP's_error_in_b_in_HSE06_percent": -7}}}, "about_the_shells": "No symmetry was imposed on the runs. The approximate point group has those of the crystal's operations that keep the nearby atoms within 0.07 Å (0.2 Å in a flexible network, if its bonds match), and the main spins and their couplings within 15%, in HSE06 or on a mesh if one was run. Spins and tensors are averaged over it, since the supercell and its k-point often have less symmetry than the defect. Where they split like nuclei by more than that, the group found is too low. A shell is the nuclei of one element that lie about as far from the defect's middle and whose principal values match within about 5% of the largest, by symmetry or by chance. Its values are their mean, and its place, neighbours and axis are those of one of them. Only the defect's own atoms, those with the most spin and the most strongly coupled are given, and none that lies nearly as close to the defect's image in the next cell. The values are for one frozen structure, whose spin can be gathered on fewer atoms than ESR finds. A real centre that hops or tunnels between like distortions shows their average, and one on another of the host's sites may differ.", "approximate_point_group": "C1", "shells": [{"nucleus": "⁵³Cr", "count": 1, "role": "the defect's own and the one with the most spin in HSE06", "place_Å": "0.00 0.00 0.00", "neighbours": "6 O at 1.94 to 2.21 Å", "spin_on_each_atom": {"HSE06": 2.893, "DD-PBE0": 2.88, "r²SCAN": 2.848, "PBEsol": 2.807}, "spin_in_its_sphere_in_HSE06": {"s": 0.024, "p": 0.025, "d": 2.843}, "isotropic_a_MHz": {"HSE06": 31.3, "DD-PBE0": 30.8, "r²SCAN": 28.6, "PBEsol": 28.1}, "core's_part_of_a_in_HSE06_MHz": 55.8, "axial_b_MHz": {"HSE06": 1.61, "DD-PBE0": 1.62, "r²SCAN": 1.34, "PBEsol": 1.69}, "principal_values_in_HSE06_MHz": [34.5, 31.0, 28.4], "quadrupole_coupling_eQVzz/h_MHz": {"HSE06": -6.82, "DD-PBE0": -6.75, "r²SCAN": -7.06, "PBEsol": -6.2}, "η_in_HSE06": 0.35}, {"nucleus": "¹⁷O", "count": 1, "place_Å": "0.34 -0.94 1.66", "from_the_nearest_atom_with_the_most_spin_Å": 1.94, "neighbours": "1 Cr at 1.94 Å and 2 Zr at 2.02 to 2.17 Å", "spin_on_each_atom": {"HSE06": 0.016, "DD-PBE0": 0.018, "r²SCAN": 0.022, "PBEsol": 0.026}, "spin_in_its_sphere_in_HSE06": {"s": -0.001, "p": -0.006}, "isotropic_a_MHz": {"HSE06": 2.25, "DD-PBE0": 2.03, "r²SCAN": 0.32, "PBEsol": 1.88}, "core's_part_of_a_in_HSE06_MHz": -0.16, "axial_b_MHz": {"HSE06": 1.98, "DD-PBE0": 1.97, "r²SCAN": 1.8, "PBEsol": 2.04}, "principal_values_in_HSE06_MHz": [6.21, 0.61, -0.05], "axis_of_b_in_HSE06": "0.45 -0.28 0.85", "quadrupole_coupling_eQVzz/h_MHz": {"HSE06": -2.66, "DD-PBE0": -2.67, "r²SCAN": -2.69, "PBEsol": -2.69}, "η_in_HSE06": 0.73}, {"nucleus": "¹⁷O", "count": 1, "place_Å": "-1.07 -1.51 -0.88", "from_the_nearest_atom_with_the_most_spin_Å": 2.05, "neighbours": "1 Cr at 2.05 Å, 1 Zr at 2.12 Å and 1 Hf at 2.13 Å", "spin_on_each_atom": {"HSE06": 0.015, "DD-PBE0": 0.016, "r²SCAN": 0.02, "PBEsol": 0.023}, "spin_in_its_sphere_in_HSE06": {"s": -0.001, "p": -0.005}, "isotropic_a_MHz": {"HSE06": 3.22, "DD-PBE0": 3.04, "r²SCAN": 1.07, "PBEsol": 3.13}, "core's_part_of_a_in_HSE06_MHz": -0.14, "axial_b_MHz": {"HSE06": 1.33, "DD-PBE0": 1.34, "r²SCAN": 1.21, "PBEsol": 1.48}, "principal_values_in_HSE06_MHz": [5.88, 2.42, 1.35], "axis_of_b_in_HSE06": "0.47 0.80 0.38", "quadrupole_coupling_eQVzz/h_MHz": {"HSE06": -2.46, "DD-PBE0": -2.45, "r²SCAN": -2.37, "PBEsol": -2.39}, "η_in_HSE06": 0.97}, {"nucleus": "¹⁷O", "count": 1, "place_Å": "1.54 -0.93 -0.88", "from_the_nearest_atom_with_the_most_spin_Å": 2.0, "neighbours": "1 Cr at 2.00 Å, 1 Hf at 2.03 Å and 1 Zr at 2.15 Å", "spin_on_each_atom": {"HSE06": 0.01, "DD-PBE0": 0.012, "r²SCAN": 0.016, "PBEsol": 0.019}, "spin_in_its_sphere_in_HSE06": {"s": -0.001, "p": -0.007}, "isotropic_a_MHz": {"HSE06": 2.95, "DD-PBE0": 2.73, "r²SCAN": 1.09, "PBEsol": 2.51}, "core's_part_of_a_in_HSE06_MHz": -0.27, "axial_b_MHz": {"HSE06": 1.43, "DD-PBE0": 1.42, "r²SCAN": 1.26, "PBEsol": 1.54}, "principal_values_in_HSE06_MHz": [5.8, 2.15, 0.89], "axis_of_b_in_HSE06": "0.77 -0.42 -0.48", "quadrupole_coupling_eQVzz/h_MHz": {"HSE06": 2.45, "DD-PBE0": 2.41, "r²SCAN": 2.31, "PBEsol": 2.21}, "η_in_HSE06": 0.94}, {"nucleus": "¹⁷O", "count": 1, "place_Å": "-1.53 1.05 0.99", "from_the_nearest_atom_with_the_most_spin_Å": 2.1, "neighbours": "1 Cr at 2.10 Å, 2 Zr at 2.13 to 2.30 Å and 1 Hf at 2.24 Å", "spin_on_each_atom": {"HSE06": 0.006, "DD-PBE0": 0.007, "r²SCAN": 0.01, "PBEsol": 0.011}, "spin_in_its_sphere_in_HSE06": {"s": -0.001, "p": -0.01}, "isotropic_a_MHz": {"HSE06": 2.51, "DD-PBE0": 2.35, "r²SCAN": 0.84, "PBEsol": 2.33}, "core's_part_of_a_in_HSE06_MHz": -0.44, "axial_b_MHz": {"HSE06": 0.94, "DD-PBE0": 0.95, "r²SCAN": 0.83, "PBEsol": 1.08}, "principal_values_in_HSE06_MHz": [4.39, 1.7, 1.43], "axis_of_b_in_HSE06": "0.59 -0.58 -0.56", "quadrupole_coupling_eQVzz/h_MHz": {"HSE06": 1.18, "DD-PBE0": 1.18, "r²SCAN": 1.17, "PBEsol": 1.21}, "η_in_HSE06": 0.98}, {"nucleus": "¹⁷O", "count": 1, "place_Å": "0.84 1.44 -1.45", "from_the_nearest_atom_with_the_most_spin_Å": 2.21, "neighbours": "2 Zr at 2.08 to 2.21 Å, 1 Cr at 2.21 Å and 1 Hf at 2.24 Å", "spin_on_each_atom": {"HSE06": 0.015, "DD-PBE0": 0.015, "r²SCAN": 0.018, "PBEsol": 0.019}, "spin_in_its_sphere_in_HSE06": {"s": 0.001, "p": 0.002}, "isotropic_a_MHz": {"HSE06": -2.78, "DD-PBE0": -2.81, "r²SCAN": -3.84, "PBEsol": -2.53}, "core's_part_of_a_in_HSE06_MHz": 0.12, "axial_b_MHz": {"HSE06": -0.79, "DD-PBE0": -0.79, "r²SCAN": -0.84, "PBEsol": -0.77}, "principal_values_in_HSE06_MHz": [-4.36, -2.65, -1.32], "quadrupole_coupling_eQVzz/h_MHz": {"HSE06": -1.77, "DD-PBE0": -1.77, "r²SCAN": -1.83, "PBEsol": -1.74}, "η_in_HSE06": 0.17}, {"nucleus": "⁹¹Zr", "count": 1, "place_Å": "-0.53 2.40 2.30", "from_the_nearest_atom_with_the_most_spin_Å": 3.36, "neighbours": "7 O at 2.04 to 2.27 Å", "spin_on_each_atom": {"HSE06": 0.002, "DD-PBE0": 0.002, "r²SCAN": 0.002, "PBEsol": 0.003}, "spin_in_its_sphere_in_HSE06": {"s": 0.001, "d": 0.001}, "isotropic_a_MHz": {"HSE06": -2.43, "DD-PBE0": -2.56, "r²SCAN": -2.39, "PBEsol": -3.34}, "axial_b_MHz": {"HSE06": -0.29, "DD-PBE0": -0.29, "r²SCAN": -0.28, "PBEsol": -0.31}, "principal_values_in_HSE06_MHz": [-3.01, -2.24, -2.03], "axis_of_b_in_HSE06": "-0.20 0.66 0.73", "quadrupole_coupling_eQVzz/h_MHz": {"HSE06": -22.1, "DD-PBE0": -22.1, "r²SCAN": -21.9, "PBEsol": -22.3}, "η_in_HSE06": 0.66}, {"nucleus": "¹⁷⁷Hf", "count": 1, "place_Å": "2.42 2.42 -0.21", "from_the_nearest_atom_with_the_most_spin_Å": 3.43, "neighbours": "7 O at 2.04 to 2.26 Å", "spin_on_each_atom": {"HSE06": 0.001, "DD-PBE0": 0.001, "r²SCAN": 0.002, "PBEsol": 0.003}, "spin_in_its_sphere_in_HSE06": {"d": 0.001}, "isotropic_a_MHz": {"HSE06": 1.87, "DD-PBE0": 1.93, "r²SCAN": 1.94, "PBEsol": 2.39}, "axial_b_MHz": {"HSE06": 0.17, "DD-PBE0": 0.18, "r²SCAN": 0.17, "PBEsol": 0.2}, "principal_values_in_HSE06_MHz": [2.22, 1.76, 1.63], "axis_of_b_in_HSE06": "0.82 0.55 -0.17"}], "agreement_between_methods": {"about": "Each is against HSE06. The overlap is 1 − Σ|s − s′|/Σ(|s| + |s′|) over all atoms, and is 1 where their spins are the same. The counts and the mean are over the shells above that have a principal value of 5 MHz or more in HSE06, and the mean is of the changes' sizes, in the principal value whose axis lies nearest to that of HSE06's largest. DD-PBE0 has nearly HSE06's share of exact exchange in this host, so their agreement is little test.", "DD-PBE0": {"overlap_of_the_atoms'_spins": 1.0, "shells_with_the_same_sign_of_a": "4 of 4", "same_strongest_shell": true, "mean_change_in_the_largest_principal_value_percent": 3}, "r²SCAN": {"overlap_of_the_atoms'_spins": 0.99, "shells_with_the_same_sign_of_a": "4 of 4", "same_strongest_shell": true, "mean_change_in_the_largest_principal_value_percent": 31}, "PBEsol": {"overlap_of_the_atoms'_spins": 0.97, "shells_with_the_same_sign_of_a": "4 of 4", "same_strongest_shell": true, "mean_change_in_the_largest_principal_value_percent": 5}}, "host_crystal": {"space_group": "Pc", "primitive_cell_Å": ["0.0000 5.0511 0.0000", "-0.0077 0.0000 5.0781", "5.2654 0.0000 -0.0080"], "supercell_matrix": [[-2, 1, -1], [1, -2, -1], [-1, -2, 1]], "nearest_image_Å": 12.5}, "run_times": ["a rough start in PBEsol or PBEsol+U, an HSE06 relaxation, and the couplings in HSE06 and then in the three other methods, in VASP (144 atoms): 10,202 s on 16 vCPUs (AMD EPYC)."]}